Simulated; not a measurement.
{"formula": "C10H6N4O4", "space_group": "P2_1/c", "property": "band gap", "method": {"name": "HSE06, without phonons or spin–orbit coupling, but for the values that name the coupling", "program": "dft", "known_error": ""}, "notes": ["HSE06's band edges were sought on its k-mesh, at points where the ground state's bands lie at or near their edges, and where its own levels pointed to a narrower gap. So a place that symmetry doesn't fix is usually taken from those bands, and is only rough.", "Coordinates of k are in the reciprocal axes of the conventional cell."], "values": {"band_gap_eV": 3.09, "gap_type": "direct", "valence_top_at": "near k = (0.5, 0.48, −0.08)", "conduction_bottom_at": "near k = (0.5, 0.48, −0.08)", "least_direct_gap_eV": 3.09, "band_gap_with_spin_orbit_eV": 3.09}, "structure": {"cell": {"a": 5.77, "b": 5.424, "c": 15.588, "beta": 94.82}, "sites": [["C", "4e", 0.0153, 0.2192, 0.4301], ["C", "4e", 0.0718, 0.5685, 0.5335], ["C", "4e", 0.1279, 0.6029, 0.1327], ["C", "4e", 0.3494, 0.6884, 0.1574], ["C", "4e", 0.4175, 0.5978, 0.6172], ["H", "4e", 0.1882, 0.1529, 0.4495], ["H", "4e", 0.4623, 0.5961, 0.206], ["H", "4e", 0.4127, 0.4816, 0.3651], ["O", "4e", 0.1581, 0.6844, 0.848], ["O", "4e", 0.167, 0.216, 0.731], ["N", "4e", 0.0392, 0.1152, 0.675], ["N", "4e", 0.2826, 0.0227, 0.0576]], "relaxed_in": "r²SCAN+rVV10", "starting_structure": "a measured one from the Crystallography Open Database"}, "ground_state": {"method": "r²SCAN+rVV10", "program": "dft", "energy_above_hull_meV_per_atom": 499, "band_gap_eV": 2.32, "magnetic_order": "none"}, "notes_on_the_results": {"notes": ["Spin–orbit coupling doesn't change the gap in r²SCAN on this structure, and so is taken not to change HSE06's.", "The remaining notes are on the crystal's structure and ground state.", "Its volume ends 8% smaller than in the measured structure from which it began. The calculation leaves out thermal and zero-point expansion."]}, "run_times": {"this_property": ["HSE06 single point with band energies (48 atoms, 18 k-points, bands at 8 k-points): 64 s on 16 vCPUs (Intel Xeon).", "r²SCAN single point (48 atoms, 18 k-points): 23 s on 4 vCPUs (Intel Xeon).", "r²SCAN single point (48 atoms, 80 k-points): 32 s on 16 vCPUs (Intel Xeon).", "r²SCAN single point with band energies, 3 runs (48 atoms, 18 k-points): from 5 s (bands at 18 k-points) to 14 s (bands at 53 k-points) on 16 vCPUs, summing to 31 s.", "r²SCAN+SOC single point with band energies (48 atoms, 18 k-points, with a search for the band edges over many further k-points): 41 s on 16 vCPUs (Intel Xeon).", "Together these used 46 vCPU-minutes.", "Of these, the runs added for a study of the band edges with spin–orbit coupling (methods run: r²SCAN, r²SCAN+SOC) used 29 vCPU-minutes.", "A calculation may also rest on runs that weren't added for it."]}}